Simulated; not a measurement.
{"formula": "Na2SnSe3", "space_group": "P2_1/c", "property": "Bader charges", "method": {"name": "r²SCAN+rVV10, with Bader's analysis of the density", "program": "our DFT code", "known_error": "In our tests on over 100 crystals, our DFT code's and VASP's mean charges of an element differed by 0.01 e in the median, and by about 0.3 e at most, in perchlorates, where our DFT code's match a calculation with all the electrons."}, "notes": ["Sites are numbered by element in the order of the structure's list, and are given only where an element's atoms differ by 0.05 e or more.", "A Bader charge is not an oxidation state: in a salt it's usually smaller, and in an alloy it also counts how the atoms share the space.", "Our own script averages the atoms' charges, and gives any maximum of the density on a bond between two like atoms of a non-metal or metalloid to those atoms.", "The values leave out spin–orbit coupling.", "The remaining notes are on the crystal's structure and ground state.", "The gap in r²SCAN+rVV10 is typically 20 to 30% too narrow, by our tests."], "caution": "The crystal's structure or ground state is in some doubt; see the notes after the results.", "structure": {"cell": {"a": 7.199, "b": 16.111, "c": 6.136, "beta": 112.83}, "sites": [["Na", "4e", 0.05, 0.165, 0.0113], ["Na", "4e", 0.2621, 0.5253, 0.1769], ["Sn", "4e", 0.4568, 0.1647, 0.6283], ["Se", "4e", 0.089, 0.1446, 0.5328], ["Se", "4e", 0.3011, 0.5508, 0.6787], ["Se", "4e", 0.4836, 0.6814, 0.259]], "relaxed_in": "r²SCAN+rVV10", "starting_structure": "a calculated one from the Materials Project"}, "values": {"mean_charges_e": {"Na": 0.86, "Sn": 1.26, "Se": -1.0}, "charges_of_unlike_sites_e": {"Se1": -1.09, "Se2": -1.02, "Se3": -0.88}, "mean_basin_volumes_Å3": {"Na": 10.4, "Sn": 20.2, "Se": 41.0}}, "ground_state": {"method": "r²SCAN+rVV10", "program": "our DFT code", "energy_above_hull_meV_per_atom": 28, "magnetic_order": "none"}, "notes_on_the_results": {"notes": ["The remaining notes are on the crystal's structure and ground state.", "The crystal lies 28 meV per atom above another structure of this formula, one built by analogy with a form of Li₂SnS₃, in space group C2/c."]}, "run_times": {"this_property": ["Our DFT code, r²SCAN+rVV10 single point with Bader charges (24 atoms, 60 k-points): 38 s on 16 vCPUs (Intel Xeon)."]}}